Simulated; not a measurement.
{"formula": "Bi2Pt2O7", "space_group": "Fd-3m", "property": "point defect", "of": {"defect": "Sn on Bi's site"}, "method": {"name": "DD-RSH-CAM supercell at one k-point, with the atoms held where r²SCAN left them after a search in PBEsol, and corrected for its size", "program": "VASP 6.6.1, with our DFT code for the band gap and the permittivities, and pydefect 0.10.1 for the correction", "known_error": "Seventeen donors' levels were 0.19 eV from measured ones on average, but the six deeper than 0.1 eV were 0.4 off and the worst 1.7."}, "notes": ["Charges from +1 to −1 were calculated, in a supercell of 88 atoms whose images lie 10.4 Å apart. There, at one mean-value k-point, away from Γ, VASP relaxed eight defect structures with PBEsol, and then, with r²SCAN, the best at each charge that the defect held. A relaxation stops, often at its first step in the second functional, once it is predicted to gain under 4 meV more in the first or 8 meV in the second, and that gain is counted. One that runs out of steps may have up to 50 meV left. The size correction (after Kumagai and Oba) uses a static permittivity of 34.", "Only the nearest neighbours are listed, so longer bonds may be left out.", "The remaining notes are on the crystal's structure and ground state.", "The ground state's two gaps alone don't show whether spin–orbit coupling has inverted the bands.", "With spin–orbit coupling a gap in r²SCAN is usually too narrow, unless the bands are inverted, so it needn't be nearer the real one than the gap without."], "caution": "Some of these results are doubtful; see the notes after them.", "values": {"host_band_gap_eV": 2.46, "stable_charges": [1, 0], "further_charges_may_be_stable": true, "transition_levels": [{"charges": "+1/0", "above_valence_band_eV": 1.9, "below_conduction_band_eV": 0.56}]}, "structure": {"origin_choice": 2, "cell": {"a": 10.423}, "sites": [["Bi", "16c", 0, 0, 0], ["Pt", "16d", 0.5, 0.5, 0.5], ["O", "8a", 0.125, 0.125, 0.125], ["O", "48f", 0.4183, 0.125, 0.125]], "relaxed_in": "r²SCAN", "starting_structure": "a calculated one from the Materials Project"}, "ground_state": {"method": "r²SCAN", "program": "our DFT code", "energy_above_hull_meV_per_atom": 11, "magnetic_order": "none"}, "notes_on_the_results": {"notes": ["VASP then ran DD-RSH-CAM on two of the defect's structures and on the perfect cell, with the atoms held. Those are the states that were stable in r²SCAN or might become so, and the hybrid hasn't tested any other charge. The valence-band top is the perfect cell's highest level, moved by r²SCAN's step from its k-point to the true top, and the gap of 2.5 eV is DD-RSH-CAM's by our DFT code. These values leave out spin–orbit coupling, which narrows the ground state's gap by 0.25 eV. DD-RSH-CAM's share of exact exchange falls from 100% at short range to 12% at long range, which is the inverse of the crystal's electronic permittivity, and is half way between at 0.3 Å. Where a band edge is made of d levels whose shell isn't full, DD-RSH-CAM's gap can be far too wide: by 1 to 3 eV in the monoxides from MnO to NiO (Liu et al., 2020, J. Phys.: Condens. Matter 32, 015502). In our tests it is 0.7 eV too wide in TiO₂, whose shell is empty, and in LiCoO₂, whose cobalt has no moment, it is 6.5 eV where HSE06 gives 4.2.", "As the Fermi level rises through the gap, the defect's charge goes from +1 to 0. (+1/0) lies 1.90 eV above the valence-band top and 0.56 eV below the conduction-band bottom. No negative state was found to be stable in the gap (but no starting structure put a second electron into the first one's distortion).", "Counting from the valence-band top, the study from r²SCAN's energies, in HSE06's gap of 2.1 eV, has (+1/0) at 1.81 eV. That puts (+1/0) 0.28 eV below HSE06's conduction-band bottom. That study's energy at a charge of 0 isn't plain r²SCAN's, whose self-interaction tends to spread a carrier. The trapped electron's energy is taken from its orbital, as calculated in the same structure without that carrier. Not all of that study's levels are settled.", "At a charge of 0, with one unpaired electron and 63% of the atoms' spin on one Pt, it has 7 O at 1.95 to 2.67 Å, where Bi had 8 O at 2.26 to 2.54 Å (of which 1 O is now 2.77 Å away), and lies 0.3 Å off the site. At a charge of +1, it has 7 O at 1.95 to 2.67 Å, where Bi had 8 O at 2.26 to 2.54 Å (of which 1 O is now 2.76 Å away), and lies 0.3 Å off the site.", "At a charge of 0, DD-RSH-CAM leaves a force of 0.8 eV/Å, net of any in the perfect cell, on an atom, so that state might gain up to some tenths of an eV by relaxing.", "The remaining notes are on the crystal's structure and ground state.", "In our tests on compounds of Rh, Ir, Pd, Pt or Au with oxygen or a halogen, so narrow a gap in r²SCAN was typically 45 to 65% narrower than HSE06's, which may itself be too wide."]}, "run_times": {"this_property": ["Our DFT code, r²SCAN DFPT permittivity and Born charges with their ground state (22 atoms, 5×5×5 k-mesh, further k-points of its own for the field's response): 17 s on 16 vCPUs (AMD EPYC).", "Our DFT code, RPA@r²SCAN dielectric matrix at one q-point with its ground state (22 atoms, 4 k-points, 1,181 empty bands, 150 eV screening cutoff): 1.7 min on 16 vCPUs (Intel Xeon).", "Our DFT code, DD-RSH-CAM single point (22 atoms, 4×4×4 k-mesh): 48 s on 16 vCPUs (Intel Xeon).", "Our DFT code, HSE06 single point (22 atoms, 4×4×4 k-mesh): 23 s on 16 vCPUs (AMD EPYC).", "Our DFT code, r²SCAN single point with band energies (22 atoms, 4×4×4 k-mesh, bands at 4 k-points): 14 s on 4 vCPUs (Intel Xeon).", "Our DFT code, r²SCAN DFPT Γ-point phonons, permittivity and Born charges with their ground state (22 atoms, 5×5×5 k-mesh, further k-points of its own for the field's response): 86 s on 16 vCPUs (AMD EPYC).", "Our DFT code, r²SCAN DFPT Γ-point phonons with their ground state (22 atoms, 7×7×7 k-mesh): 2.9 min on 16 vCPUs (AMD EPYC).", "pydefect, finite-size charge corrections, 15 runs: 2 to 4 s each on 4 vCPUs (AMD EPYC), summing to 39 s.", "Its runs, timed or not, include those on the perfect crystal, and the semilocal search for the defect's structures."]}}